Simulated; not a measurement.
{"formula": "Cu5AgAu4", "space_group": "Pmmm", "property": "electric field gradients and quadrupole couplings", "method": {"name": "r²SCAN", "program": "dft", "known_error": "These runs use's own PAW data, which differ from the ground state's."}, "notes": ["The gradients are for atoms at rest. Vzz is the tensor's principal value of largest size. A coupling is the size of eQVzz/h, for the isotope's tabulated quadrupole moment Q (Stone, IAEA, INDC(NDS)-0833, 2021). A site's number counts its element's sites in the structure's order.", "Spin–orbit coupling is left out, which can move the gradients at and beside Au. In our tests it moved some heavy elements' by next to nothing, and Bi's in Bi₂Se₃ by over half."], "caution": "Some of these results are doubtful; see the notes after them.", "structure": {"cell": {"a": 2.848, "b": 3.557, "c": 14.316}, "sites": [["Cu", "1a", 0, 0, 0], ["Cu", "2q", 0, 0, 0.2003], ["Cu", "2q", 0, 0, 0.3995], ["Ag", "1h", 0.5, 0.5, 0.5], ["Au", "2t", 0.5, 0.5, 0.1002], ["Au", "2t", 0.5, 0.5, 0.3011]], "relaxed_in": "r²SCAN", "starting_structure": "a calculated one from the Alexandria database"}, "values": {"sites": {"Cu1": {"Vzz_1e21_V_per_m2": -0.83, "asymmetry": 0.06, "isotope": "63Cu", "quadrupole_coupling_size_MHz": 4.44, "highest_NQR_line_MHz": 2.22}, "Cu2": {"Vzz_1e21_V_per_m2": -0.8, "asymmetry": 0.09, "isotope": "63Cu", "quadrupole_coupling_size_MHz": 4.28, "highest_NQR_line_MHz": 2.14}, "Cu3": {"Vzz_1e21_V_per_m2": -0.69, "asymmetry": 0.14, "isotope": "63Cu", "quadrupole_coupling_size_MHz": 3.7, "highest_NQR_line_MHz": 1.85}, "Ag": {"Vzz_1e21_V_per_m2": -2.36, "asymmetry": 0.05}, "Au1": {"Vzz_1e21_V_per_m2": 6.29, "asymmetry": 0.36, "Vzz_axis": "along b", "isotope": "197Au", "quadrupole_coupling_size_MHz": 83.1, "highest_NQR_line_MHz": 42.4}, "Au2": {"Vzz_1e21_V_per_m2": 6.28, "asymmetry": 0.47, "Vzz_axis": "along b", "isotope": "197Au", "quadrupole_coupling_size_MHz": 83.1, "highest_NQR_line_MHz": 43.1}}}, "ground_state": {"method": "r²SCAN", "program": "dft", "energy_above_hull_meV_per_atom": 32, "magnetic_order": "none"}, "notes_on_the_results": {"notes": ["At Au1, a coarser mesh of k-points changes the gradient by 6%.", "By Löwdin's projections in the DFT code, Au1's d orbitals hold 9.76 electrons, and dxy + dx²−y² − (dxz + dyz)/2 − dz² is −0.01, with z along the axis of Vzz; Au2's d orbitals hold 9.76 electrons, and dxy + dx²−y² − (dxz + dyz)/2 − dz² is −0.01, with z along the axis of Vzz. These counts move charge from anions to cations, so they compare only between sites with like neighbours, and to about 0.03 electron. A positive imbalance makes Vzz more positive, but uneven p orbitals, which aren't counted, often outweigh it.", "The gradient at Au1 and Au2 is less sure than the known error says. Those of linear gold(I) were 11 to 38% too small, and those of square-planar gold(III) up to 1.9 mm/s off, most of all where the measured one is near zero.", "At Cu1, Cu2, Cu3 and Ag, a coarser mesh of k-points may change the gradient by up to a quarter, or by 0.04 × 10²¹ V/m² where it is small."]}, "run_times": {"this_property": ["r²SCAN single point with electric field gradients (10 atoms, 2,560 k-points): 27 s on 16 vCPUs (Intel Xeon).", "r²SCAN single point with electric field gradients on a coarser k-mesh as a check (10 atoms, 1,248 k-points): 1.9 min on 4 vCPUs (Intel Xeon).", "r²SCAN single point (10 atoms, 630 k-points): 62 s on 4 vCPUs (AMD EPYC).", "Together these used 19 vCPU-minutes."]}}